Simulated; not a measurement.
{"material": "Pb(111) on Li₂CO₃(001) (zabuyelite structure)", "family": "metal films on oxides and halides", "design": {"metal": "Pb(111)", "substrate": "Li2CO3(001)"}, "interface": "Pb(111) on Li₂CO₃(001) (zabuyelite structure)", "metal_structure": "fcc", "model": "A clean film on a clean face, at 0 K. It is strained to a common cell with at least six of its atoms to a layer, and never to a smaller one or a multiple of that, even where the two lattices match, so it usually meets the face at many different sites. The work of adhesion is the work to part them, or twice the metal's surface energy if that is less. The contact angle follows from it by the Young–Dupré equation.", "method": "r²SCAN+rVV10 with PAW, in the DFT code. The learned potential PET-MAD searched for the face's reconstruction and the film's placing, and DFT relaxed the lowest that it found, with the ceramic's lower half held and the film's outer layers rigid. There is no dipole correction. Each material's crystal, the ceramic's surface energy and the metal's were calculated once beforehand, and aren't among this design's timed runs. The crystals are from the DFT code, and a surface energy whose method isn't given above is from the DFT code.", "check_against_measurements": {"summary": "The work of adhesion was compared with published wetting, mostly read at second hand (Harding 1970, Ogino 1973, Li 1992, Gladkikh 2015, and others). Nearly all is of liquid drops, whose works were divided by 0.78, the median ratio of the liquids' measured tensions to the calculated surface energies. On 46 pairs, changes were 0.73 J/m² off, against 0.84 for predicting none, but changes of substrate alone were no better than predicting none, and Fe, Co and Ni on silica came out about 1 J/m² too low. So the least change is supported only for a change of metal. A single contact angle, fitted to all pairs, does better, at 0.60. Pairs that reacted in the laboratory were left out, though some are allowed here, such as Ti on MgO. The angle was not scored, and the height and the barrier are unchecked. Three pairs that were found later, on Y₂O₃ and BaTiO₃, were missed by 0.4 to 0.6 J/m², and leave those figures nearly as they are. Only 16 of the listed crystals were compared, so the rest are unchecked, as are films of Sb, Bi and compounds.", "properties": {"work of adhesion": {"bar": "missed, with an error in a change of 0.73 J/m² where at most 0.45 was allowed, and 73% of signs right where 80% were needed", "least_change_taken_as_resolved": "0.8 J/m²"}}, "failed": {"a work of adhesion's change between two substrates": "an error in a change of 0.68 J/m², against a bar of 0.45 and 0.60 for predicting no change"}}, "work_of_adhesion_J_per_m2": 0.28, "work_to_part_J_per_m2": 0.28, "work_to_part_before_sides_relax_J_per_m2": 0.29, "work_to_part_by_PET_MAD_J_per_m2": 0.16, "given_back_as_sides_relax_J_per_m2": {"film": 0.0, "ceramic": 0.0}, "contact_angle_degrees": 113, "metal_surface_energy_J_per_m2": 0.47, "ceramic_surface_energy_mean_of_both_faces_J_per_m2": 0.36, "first_layer_above_highest_ceramic_atom_angstrom": 3.12, "first_layer_to_nearest_ceramic_atom": {"Pb–Li": {"least_angstrom": 3.28, "mean_angstrom": 3.65, "film_atoms": 12, "film_atoms_near_the_least": 7, "near_means_within_angstrom": 0.35}, "Pb–O": {"least_angstrom": 3.32, "mean_angstrom": 3.57, "film_atoms": 12, "film_atoms_near_the_least": 8, "near_means_within_angstrom": 0.35}, "Pb–C": {"least_angstrom": 3.52, "mean_angstrom": 3.9, "film_atoms": 12, "film_atoms_near_the_least": 6, "near_means_within_angstrom": 0.35}}, "in_the_top_angstrom_of_a_cell_of_the_bare_face": "3 O, 2 Li and 1 C", "area_angstrom2": 123.6, "film_principal_strains": [0.0397, -0.0675], "angle_as_laid_between_film_shortest_in_plane_bond_and_face_shortest_repeat_degrees": 0.0, "k_mesh": [3, 2, 1], "electron_barrier_with_HSE06_edges_eV": 3.39, "ceramic_HSE06_gap_on_its_mesh_eV": 7.2, "barrier_range_over_the_middle_atoms_eV": 0.1, "barrier_definition": "The bulk's HSE06 conduction edge, lined up on the electrostatic potential at the slab's middle atoms, less the slab's r²SCAN+rVV10 Fermi level. The range is the span of those atoms' line-ups. That span is between single sites of a thin, relaxed slab, and isn't the mean's error. In 173 test designs the innermost atoms alone moved the mean by at most about 0.25 eV.", "crystals": ["Li₂CO₃ is indexed in C2/c, with a = 8.307 Å, b = 4.961 Å, c = 6.047 Å, β = 114.2°, as DFT relaxed it. It started from the Crystallography Open Database's entry 9009642, which PET-MAD relaxed first."], "structure_relaxed_by_PET_MAD": {"cell_angstrom": [[-5.087, 8.518, 0.0], [-9.427, -8.518, 0.0], [0.0, 0.0, 31.752]], "elements": ["Li", "Li", "Li", "Li", "Li", "Li", "O", "O", "O", "O", "O", "O", "C", "C", "C", "C", "C", "C", "O", "O", "O", "O", "O", "O", "O", "O", "O", "O", "O", "O", "Li", "Li", "Li", "Li", "Li", "Li", "Li", "Li", "Li", "Li", "Li", "Li", "O", "O", "O", "O", "O", "O", "C", "C", "C", "C", "C", "C", "O", "O", "O", "O", "O", "O", "O", "O", "O", "O", "O", "O", "Li", "Li", "Li", "Li", "Li", "Li", "Li", "Li", "Li", "Li", "Li", "Li", "O", "O", "O", "O", "O", "O", "C", "C", "C", "C", "C", "C", "O", "O", "O", "O", "O", "O", "O", "O", "O", "O", "O", "O", "Li", "Li", "Li", "Li", "Li", "Li", "Li", "Li", "Li", "Li", "Li", "Li", "O", "O", "O", "O", "O", "O", "C", "C", "C", "C", "C", "C", "O", "O", "O", "O", "O", "O", "O", "O", "O", "O", "O", "O", "Li", "Li", "Li", "Li", "Li", "Li", "Pb", "Pb", "Pb", "Pb", "Pb", "Pb", "Pb", "Pb", "Pb", "Pb", "Pb", "Pb", "Pb", "Pb", "Pb", "Pb", "Pb", "Pb", "Pb", "Pb", "Pb", "Pb", "Pb", "Pb", "Pb", "Pb", "Pb", "Pb", "Pb", "Pb", "Pb", "Pb", "Pb", "Pb", "Pb", "Pb", "Pb", "Pb", "Pb", "Pb", "Pb", "Pb", "Pb", "Pb", "Pb", "Pb", "Pb", "Pb"], "positions_angstrom": [[-6.498, 2.327, 5.521], [-4.203, 6.586, 5.521], [-3.954, -1.933, 5.521], [-1.66, 2.327, 5.521], [-8.792, -1.933, 5.521], [-11.336, 2.327, 5.521], [-7.174, 4.049, 5.5], [-14.306, -0.21, 5.5], [-4.63, -0.21, 5.5], [-11.763, -4.47, 5.5], [-9.468, -0.21, 5.5], [-6.925, -4.47, 5.5], [-8.885, 0.899, 5.733], [-6.591, 5.158, 5.733], [-6.342, -3.36, 5.733], [-4.047, 0.899, 5.733], [-11.18, -3.36, 5.733], [-8.636, -7.619, 5.733], [-4.688, 2.003, 5.687], [-11.82, -2.256, 5.687], [-7.231, 6.263, 5.687], [-9.276, -6.515, 5.687], [-6.982, -2.256, 5.687], [-9.526, 2.003, 5.687], [-7.619, 0.909, 6.04], [-5.324, 5.168, 6.04], [-5.075, -3.35, 6.04], [-2.781, 0.909, 6.04], [-9.913, -3.35, 6.04], [-12.457, 0.909, 6.04], [-4.075, 3.711, 6.153], [-11.207, -0.548, 6.153], [-1.531, -0.548, 6.153], [-8.664, -4.808, 6.153], [-6.369, -0.548, 6.153], [-8.913, 3.711, 6.153], [-7.358, 1.071, 8.017], [-5.063, 5.33, 8.017], [-4.814, -3.188, 8.017], [-2.52, 1.071, 8.017], [-9.652, -3.188, 8.017], [-12.196, 1.071, 8.017], [-3.791, 3.892, 8.146], [-10.924, -0.368, 8.146], [-1.248, -0.368, 8.146], [-8.38, -4.627, 8.146], [-6.086, -0.368, 8.146], [-8.629, 3.892, 8.146], [-7.38, 3.88, 8.468], [-5.085, 8.139, 8.468], [-4.836, -0.38, 8.468], [-2.542, 3.88, 8.468], [-9.674, -0.38, 8.468], [-7.131, -4.639, 8.468], [-6.721, 2.788, 8.451], [-4.427, 7.048, 8.451], [-4.178, -1.471, 8.451], [-1.883, 2.788, 8.451], [-9.016, -1.471, 8.451], [-6.472, -5.73, 8.451], [-9.091, 0.723, 8.811], [-6.797, 4.982, 8.811], [-6.548, -3.536, 8.811], [-4.254, 0.723, 8.811], [-11.386, -3.536, 8.811], [-8.842, -7.795, 8.811], [-4.92, 2.534, 8.936], [-12.053, -1.725, 8.936], [-2.377, -1.725, 8.936], [-9.509, -5.984, 8.936], [-7.215, -1.725, 8.936], [-9.758, 2.534, 8.936], [-8.81, 0.878, 10.78], [-6.517, 5.132, 10.779], [-6.264, -3.382, 10.776], [-3.97, 0.875, 10.775], [-11.105, -3.385, 10.771], [-8.562, -7.648, 10.772], [-4.65, 2.701, 10.916], [-11.788, -1.561, 10.915], [-2.112, -1.56, 10.917], [-9.238, -5.818, 10.914], [-6.95, -1.555, 10.916], [-9.491, 2.706, 10.913], [-4.084, 3.782, 11.335], [-11.218, -0.482, 11.332], [-1.539, -0.48, 11.329], [-8.674, -4.737, 11.334], [-6.376, -0.476, 11.329], [-8.924, 3.783, 11.34], [-7.071, 0.592, 11.505], [-4.788, 4.842, 11.516], [-4.539, -3.673, 11.523], [-2.234, 0.588, 11.502], [-9.38, -3.677, 11.519], [-11.918, 0.583, 11.51], [-7.664, 3.794, 11.593], [-5.365, 8.045, 11.579], [-5.115, -0.47, 11.578], [-2.823, 3.796, 11.582], [-9.958, -0.472, 11.581], [-7.414, -4.72, 11.584], [-6.375, 2.369, 11.669], [-4.084, 6.612, 11.668], [-3.834, -1.901, 11.671], [-1.541, 2.362, 11.658], [-8.674, -1.902, 11.666], [-11.22, 2.364, 11.655], [-7.355, 3.87, 13.68], [-5.053, 8.128, 13.622], [-4.808, -0.385, 13.637], [-2.51, 3.888, 13.634], [-9.645, -0.396, 13.656], [-7.095, -4.645, 13.659], [-6.087, 2.448, 13.657], [-13.224, -1.821, 13.655], [-3.548, -1.812, 13.656], [-10.682, -6.067, 13.638], [-8.389, -1.827, 13.648], [-10.935, 2.437, 13.628], [-4.831, 2.436, 13.992], [-11.972, -1.817, 13.999], [-2.295, -1.817, 13.997], [-9.43, -6.086, 13.981], [-7.136, -1.822, 13.99], [-9.682, 2.43, 13.967], [-9.033, 1.333, 13.98], [-6.746, 5.596, 14.052], [-6.491, -2.924, 14.05], [-4.195, 1.331, 14.025], [-11.32, -2.913, 14.038], [-8.793, -7.19, 14.007], [-4.245, 3.54, 14.258], [-11.4, -0.703, 14.264], [-1.707, -0.71, 14.245], [-8.843, -4.984, 14.265], [-6.558, -0.711, 14.238], [-9.109, 3.536, 14.264], [-7.233, 0.943, 13.697], [-4.951, 5.195, 13.737], [-4.693, -3.318, 13.737], [-2.399, 0.946, 13.729], [-9.532, -3.332, 13.71], [-12.086, 0.937, 13.676], [-13.585, -2.822, 17.475], [-15.301, 0.005, 17.403], [-17.226, -2.83, 17.472], [-19.147, -5.64, 17.439], [-11.677, 0.036, 17.418], [-17.006, 2.849, 17.424], [-18.922, 0.013, 17.456], [-20.863, -2.823, 17.452], [-13.395, 2.876, 17.397], [-15.528, -5.664, 17.465], [-22.566, 0.017, 17.459], [-15.088, 5.715, 17.458], [-11.799, -1.978, 20.254], [-13.49, 0.864, 20.213], [-15.417, -1.987, 20.238], [-17.358, -4.833, 20.249], [-19.295, -7.661, 20.233], [-15.189, 3.692, 20.227], [-17.105, 0.849, 20.225], [-19.05, -1.994, 20.245], [-20.991, -4.83, 20.227], [-18.811, 3.684, 20.244], [-20.75, 0.843, 20.239], [-22.686, -1.99, 20.244], [-10.23, -1.321, 23.392], [-11.925, 1.518, 23.392], [-13.858, -1.321, 23.392], [-15.791, -4.161, 23.392], [-17.724, -7.0, 23.392], [-13.621, 4.358, 23.392], [-15.554, 1.518, 23.392], [-17.486, -1.321, 23.392], [-19.419, -4.161, 23.392], [-17.249, 4.358, 23.392], [-19.182, 1.518, 23.392], [-21.115, -1.321, 23.392], [-13.937, -3.214, 26.252], [-15.633, -0.375, 26.252], [-17.566, -3.214, 26.252], [-19.498, -6.054, 26.252], [-12.004, -0.375, 26.252], [-17.328, 2.465, 26.252], [-19.261, -0.375, 26.252], [-21.194, -3.214, 26.252], [-13.7, 2.465, 26.252], [-15.87, -6.054, 26.252], [-22.89, -0.375, 26.252], [-15.396, 5.304, 26.252]]}, "structure_relaxed_by_DFT": {"cell_angstrom": [[-5.087, 8.518, 0.0], [-9.427, -8.518, 0.0], [0.0, 0.0, 31.752]], "elements": ["Li", "Li", "Li", "Li", "Li", "Li", "O", "O", "O", "O", "O", "O", "C", "C", "C", "C", "C", "C", "O", "O", "O", "O", "O", "O", "O", "O", "O", "O", "O", "O", "Li", "Li", "Li", "Li", "Li", "Li", "Li", "Li", "Li", "Li", "Li", "Li", "O", "O", "O", "O", "O", "O", "C", "C", "C", "C", "C", "C", "O", "O", "O", "O", "O", "O", "O", "O", "O", "O", "O", "O", "Li", "Li", "Li", "Li", "Li", "Li", "Li", "Li", "Li", "Li", "Li", "Li", "O", "O", "O", "O", "O", "O", "C", "C", "C", "C", "C", "C", "O", "O", "O", "O", "O", "O", "O", "O", "O", "O", "O", "O", "Li", "Li", "Li", "Li", "Li", "Li", "Li", "Li", "Li", "Li", "Li", "Li", "O", "O", "O", "O", "O", "O", "C", "C", "C", "C", "C", "C", "O", "O", "O", "O", "O", "O", "O", "O", "O", "O", "O", "O", "Li", "Li", "Li", "Li", "Li", "Li", "Pb", "Pb", "Pb", "Pb", "Pb", "Pb", "Pb", "Pb", "Pb", "Pb", "Pb", "Pb", "Pb", "Pb", "Pb", "Pb", "Pb", "Pb", "Pb", "Pb", "Pb", "Pb", "Pb", "Pb", "Pb", "Pb", "Pb", "Pb", "Pb", "Pb", "Pb", "Pb", "Pb", "Pb", "Pb", "Pb", "Pb", "Pb", "Pb", "Pb", "Pb", "Pb", "Pb", "Pb", "Pb", "Pb", "Pb", "Pb"], "positions_angstrom": [[-6.498, 2.327, 5.521], [-4.203, 6.586, 5.521], [-3.954, -1.933, 5.521], [-1.66, 2.327, 5.521], [-8.792, -1.933, 5.521], [-11.336, 2.327, 5.521], [-7.174, 4.049, 5.5], [-14.306, -0.21, 5.5], [-4.63, -0.21, 5.5], [-11.763, -4.47, 5.5], [-9.468, -0.21, 5.5], [-6.925, -4.47, 5.5], [-8.885, 0.899, 5.733], [-6.591, 5.158, 5.733], [-6.342, -3.36, 5.733], [-4.047, 0.899, 5.733], [-11.18, -3.36, 5.733], [-8.636, -7.619, 5.733], [-4.688, 2.003, 5.687], [-11.82, -2.256, 5.687], [-7.231, 6.263, 5.687], [-9.276, -6.515, 5.687], [-6.982, -2.256, 5.687], [-9.526, 2.003, 5.687], [-7.619, 0.909, 6.04], [-5.324, 5.168, 6.04], [-5.075, -3.35, 6.04], [-2.781, 0.909, 6.04], [-9.913, -3.35, 6.04], [-12.457, 0.909, 6.04], [-4.075, 3.711, 6.153], [-11.207, -0.548, 6.153], [-1.531, -0.548, 6.153], [-8.664, -4.808, 6.153], [-6.369, -0.548, 6.153], [-8.913, 3.711, 6.153], [-7.358, 1.071, 8.017], [-5.063, 5.33, 8.017], [-4.814, -3.188, 8.017], [-2.52, 1.071, 8.017], [-9.652, -3.188, 8.017], [-12.196, 1.071, 8.017], [-3.791, 3.892, 8.146], [-10.924, -0.368, 8.146], [-1.248, -0.368, 8.146], [-8.38, -4.627, 8.146], [-6.086, -0.368, 8.146], [-8.629, 3.892, 8.146], [-7.38, 3.88, 8.468], [-5.085, 8.139, 8.468], [-4.836, -0.38, 8.468], [-2.542, 3.88, 8.468], [-9.674, -0.38, 8.468], [-7.131, -4.639, 8.468], [-6.721, 2.788, 8.451], [-4.427, 7.048, 8.451], [-4.178, -1.471, 8.451], [-1.883, 2.788, 8.451], [-9.016, -1.471, 8.451], [-6.472, -5.73, 8.451], [-9.091, 0.723, 8.811], [-6.797, 4.982, 8.811], [-6.548, -3.536, 8.811], [-4.254, 0.723, 8.811], [-11.386, -3.536, 8.811], [-8.842, -7.795, 8.811], [-4.92, 2.534, 8.936], [-12.053, -1.725, 8.936], [-2.377, -1.725, 8.936], [-9.509, -5.984, 8.936], [-7.215, -1.725, 8.936], [-9.758, 2.534, 8.936], [-8.74, 0.878, 10.766], [-6.45, 5.137, 10.76], [-6.197, -3.378, 10.755], [-3.904, 0.876, 10.759], [-11.044, -3.378, 10.765], [-8.502, -7.641, 10.772], [-4.579, 2.681, 10.893], [-11.719, -1.569, 10.896], [-2.041, -1.579, 10.896], [-9.169, -5.83, 10.895], [-6.87, -1.577, 10.891], [-9.41, 2.681, 10.883], [-3.995, 3.786, 11.225], [-11.135, -0.471, 11.25], [-1.451, -0.475, 11.222], [-8.587, -4.726, 11.236], [-6.285, -0.474, 11.23], [-8.828, 3.786, 11.22], [-6.945, 0.616, 11.256], [-4.652, 4.877, 11.235], [-4.4, -3.642, 11.23], [-2.101, 0.619, 11.221], [-9.252, -3.639, 11.275], [-11.802, 0.616, 11.313], [-7.578, 3.776, 11.544], [-5.288, 8.028, 11.545], [-5.032, -0.487, 11.541], [-2.744, 3.776, 11.544], [-9.878, -0.481, 11.54], [-7.332, -4.733, 11.538], [-6.312, 2.334, 11.68], [-4.024, 6.587, 11.682], [-3.772, -1.933, 11.684], [-1.481, 2.331, 11.676], [-8.604, -1.917, 11.669], [-11.146, 2.349, 11.651], [-7.297, 3.968, 13.531], [-5.019, 8.197, 13.531], [-4.75, -0.3, 13.523], [-2.468, 3.954, 13.532], [-9.583, -0.307, 13.54], [-7.038, -4.554, 13.525], [-6.051, 2.505, 13.658], [-13.182, -1.771, 13.665], [-3.517, -1.767, 13.667], [-10.648, -6.022, 13.658], [-8.338, -1.761, 13.65], [-10.883, 2.508, 13.626], [-4.785, 2.512, 13.957], [-11.915, -1.761, 13.956], [-2.25, -1.745, 13.96], [-9.38, -6.022, 13.942], [-7.075, -1.746, 13.96], [-9.619, 2.514, 13.931], [-8.974, 1.411, 13.958], [-6.684, 5.677, 14.004], [-6.433, -2.851, 14.025], [-4.141, 1.409, 13.993], [-11.269, -2.862, 13.997], [-8.743, -7.13, 13.976], [-4.201, 3.621, 14.199], [-11.328, -0.649, 14.184], [-1.674, -0.628, 14.188], [-8.782, -4.917, 14.177], [-6.492, -0.635, 14.188], [-9.038, 3.622, 14.188], [-7.169, 1.098, 14.221], [-4.877, 5.352, 14.271], [-4.619, -3.164, 14.3], [-2.336, 1.105, 14.285], [-9.456, -3.187, 14.167], [-12.012, 1.071, 14.06], [-13.717, -2.877, 17.489], [-15.42, -0.045, 17.384], [-17.361, -2.883, 17.442], [-19.297, -5.718, 17.429], [-11.801, -0.038, 17.416], [-17.118, 2.803, 17.394], [-19.049, -0.03, 17.367], [-20.973, -2.878, 17.436], [-13.476, 2.817, 17.394], [-15.694, -5.73, 17.412], [-22.72, -0.063, 17.411], [-15.217, 5.63, 17.464], [-11.908, -2.006, 20.193], [-13.584, 0.852, 20.163], [-15.526, -1.988, 20.18], [-17.467, -4.848, 20.185], [-19.406, -7.688, 20.17], [-15.283, 3.672, 20.172], [-17.214, 0.845, 20.128], [-19.142, -1.988, 20.16], [-21.079, -4.837, 20.182], [-18.932, 3.658, 20.178], [-20.855, 0.832, 20.13], [-22.776, -1.999, 20.171], [-10.108, -1.276, 23.151], [-11.803, 1.563, 23.151], [-13.736, -1.276, 23.151], [-15.669, -4.116, 23.151], [-17.602, -6.955, 23.151], [-13.499, 4.403, 23.151], [-15.432, 1.563, 23.151], [-17.364, -1.276, 23.151], [-19.297, -4.116, 23.151], [-17.127, 4.403, 23.151], [-19.06, 1.563, 23.151], [-20.993, -1.276, 23.151], [-13.815, -3.169, 26.011], [-15.511, -0.33, 26.011], [-17.444, -3.169, 26.011], [-19.376, -6.009, 26.011], [-11.882, -0.33, 26.011], [-17.206, 2.51, 26.011], [-19.139, -0.33, 26.011], [-21.072, -3.169, 26.011], [-13.578, 2.51, 26.011], [-15.748, -6.009, 26.011], [-22.768, -0.33, 26.011], [-15.274, 5.349, 26.011]]}, "run_times": ["search of a film's placings with PET-MAD (192 atoms): 318 s on 16 vCPUs (AMD EPYC).", "r²SCAN+rVV10 relaxation of a slab, 5 runs (48 to 192 atoms): 41 to 788 s each on 16 vCPUs (AMD EPYC, Intel Xeon).", "r²SCAN+rVV10 relaxation of a joined cell (192 atoms): 211 s on 16 vCPUs (Intel Xeon).", "r²SCAN+rVV10 relaxation of a bare slab, 2 runs (144 atoms): 103 to 172 s each on 16 vCPUs (AMD EPYC, Intel Xeon).", "r²SCAN+rVV10 relaxation of a bare film in the DFT code (48 atoms): 93 s on 16 vCPUs (AMD EPYC).", "r²SCAN+rVV10 single point of a crystal (12 atoms): 3 s on 16 vCPUs (AMD EPYC).", "HSE06 single point of a crystal (12 atoms): 8 s on 16 vCPUs (AMD EPYC).", "r²SCAN+rVV10 single point of a joined cell (192 atoms): 82 s on 16 vCPUs (AMD EPYC)."]}